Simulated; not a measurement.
{"formula": "Ba2SrSnO", "space_group": "Imma", "property": "electric field gradients and quadrupole couplings", "method": {"name": "r²SCAN+rVV10", "program": "dft", "known_error": "In our tests on 74 crystals, 83 quadrupole couplings of various elements lay typically 10% from the measured ones, and within 25% four times in five, though small ones can be far off."}, "notes": ["The gradients are for atoms at rest. Vzz is the tensor's principal value of largest size. A coupling is the size of eQVzz/h, for the isotope's tabulated quadrupole moment Q (Stone, IAEA, INDC(NDS)-0833, 2021).", "Spin–orbit coupling is left out, which can move the gradients at and beside Sn. In our tests it moved some heavy elements' by next to nothing, and Bi's in Bi₂Se₃ by over half."], "caution": "Some of these results are doubtful; see the notes after them.", "values": {"sites": {"Ba": {"Vzz_1e21_V_per_m2": -10.3, "asymmetry": 0.02, "isotope": "137Ba", "quadrupole_coupling_size_MHz": 58.5, "highest_NQR_line_MHz": 29.3}, "Sr": {"Vzz_1e21_V_per_m2": -7.72, "asymmetry": 0.0, "isotope": "87Sr", "quadrupole_coupling_size_MHz": 56.9, "highest_NQR_line_MHz": 9.49}, "Sn": {"Vzz_1e21_V_per_m2": -5.49, "asymmetry": 0.05}, "O": {"Vzz_1e21_V_per_m2": 2.14, "asymmetry": 0.0, "Vzz_axis": "towards a neighbouring Sr", "isotope": "17O", "quadrupole_coupling_size_MHz": 1.32, "highest_NQR_line_MHz": 0.397}}}, "structure": {"cell": {"a": 7.627, "b": 10.451, "c": 7.654}, "sites": [["Ba", "8g", 0.25, 0.0105, 0.25], ["Sr", "4e", 0, 0.25, 0.9766], ["Sn", "4e", 0, 0.25, 0.5057], ["O", "4a", 0, 0, 0]], "relaxed_in": "r²SCAN+rVV10", "starting_structure": "a calculated one, made by putting other elements into a structure from the Materials Project or the Crystallography Open Database and relaxing it with the learned potential PET-OMat"}, "ground_state": {"method": "r²SCAN+rVV10", "program": "dft", "energy_above_hull_meV_per_atom": 24, "magnetic_order": "none"}, "notes_on_the_results": {"notes": ["Among the atoms of O, Vzz lies along 2 different directions.", "By Löwdin's projections, O's p orbital along the axis of Vzz holds 1.65 electrons, and the two across it 1.67 each on average. These counts move charge from anions to cations, so they compare only between sites with like neighbours, and to about 0.03 electron. In our tests an imbalance of under 0.2 electron followed the gradient poorly.", "At Ba, Sr and Sn, a coarser mesh of k-points may change the gradient by up to a quarter, or by 0.04 × 10²¹ V/m² where it is small.", "The remaining notes are on the crystal's structure and ground state.", "The ground state's bands, in r²SCAN+rVV10, touch or overlap only slightly, and that functional can close a real gap."]}, "run_times": {"this_property": ["r²SCAN+rVV10 single point with electric field gradients, 2 runs (10 atoms): 18 s (600 k-points) and 21 s (11×11×11 k-mesh) on 16 vCPUs (AMD EPYC).", "r²SCAN+rVV10 single point (10 atoms, 300 k-points): 13 s on 16 vCPUs (AMD EPYC).", "Together these used 14 vCPU-minutes."]}}